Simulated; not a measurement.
{"formula": "V12MnGa3", "space_group": "Pmmm", "property": "plasma frequency and Fermi velocity", "method": {"name": "r²SCAN", "program": "The DFT code and BoltzTraP2 26.3.1", "known_error": "In our tests on 28 metals, its plasma frequencies missed the measured ones by 13% in the median and were mostly too high, most of all in the magnets Fe and FeSn, at 1.7 and 2.6 times the measured."}, "notes": ["BoltzTraP2 interpolated the bands from 2940 irreducible k-points. The sums over the Fermi surface are at 300 K, without spin–orbit coupling. The plasma frequency is Drude's, unscreened. All electrons are taken to have one mean free path λ, which isn't calculated. Correlations that make electrons heavier are left out.", "These are the figures of the magnetic order that is given, and can change much with that order.", "The remaining notes are on the crystal's structure and ground state.", "r²SCAN can give a metal moments that are too large, or that the real one lacks, and can choose the wrong order."], "values": {"plasma_frequency_eV": 2.44, "rms_fermi_velocity_1e5_m_per_s": 1.88, "resistivity_times_mean_free_path_1e-16_ohm_m2": 17.2, "lowest_plasma_frequency_eV": 2.27, "highest_plasma_frequency_eV": 2.69, "resistivity_times_mean_free_path_along_best_axis_1e-16_ohm_m2": 14.5, "resistivity_times_mean_free_path_along_worst_axis_1e-16_ohm_m2": 19.4, "spin_polarisation_of_current_percent": -29}, "structure": {"cell": {"a": 4.726, "b": 4.755, "c": 9.474}, "sites": [["V", "2i", 0.2565, 0, 0], ["V", "2j", 0.251, 0, 0.5], ["V", "2r", 0, 0.5, 0.1195], ["V", "2r", 0, 0.5, 0.3728], ["V", "4v", 0.5, 0.2569, 0.2457], ["Mn", "1f", 0.5, 0.5, 0], ["Ga", "1h", 0.5, 0.5, 0.5], ["Ga", "2q", 0, 0, 0.2498]], "relaxed_in": "r²SCAN", "starting_structure": "a calculated one from the Alexandria database"}, "ground_state": {"method": "r²SCAN", "program": "dft", "energy_above_hull_meV_per_atom": 32, "magnetic_order": "ferrimagnetic"}, "notes_on_the_results": {"notes": ["The plasma frequency is 2.69 eV along a, 2.33 along c and 2.27 along b, with a root mean square of 2.44.", "The resistivity times λ is 14.5 × 10⁻¹⁶ Ω m² along a, 18.5 along c and 19.4 along b, with a harmonic mean of 17.2.", "The mean plasma frequency is 1.45 eV for the majority spin and 1.96 eV for the minority spin, which add in squares. In these sums the two spins have 0.29 and 0.57 states per eV and atom, with root-mean-square velocities of 1.93 and 1.86 × 10⁵ m/s. With one relaxation time, the current's spin polarisation is 29%, in favour of the minority spin."]}, "run_times": {"this_property": ["r²SCAN single point with band energies, 17 runs (16 atoms, 448 k-points, spin-polarised): from 35 s (bands at 80 k-points) to 99 s (bands at 320 k-points) on 16 vCPUs (AMD EPYC), summing to 19 min.", "BoltzTraP2, band interpolation and Boltzmann transport, 5 runs (16 atoms): from 5 s (26 bands, 80 irreducible k-points) to 56 s (27 bands, 2,940 irreducible k-points) on 4 vCPUs (AMD EPYC), summing to 84 s.", "Together these used 5.0 vCPU-hours."]}}